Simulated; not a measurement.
{"formula": "Ba2Mg3F10", "space_group": "C2/m", "property": "vacancy", "of": {"defect": "Ba vacancy", "site": ["Ba", "4i", 0.1143, 0, 0.7203], "charge": 0}, "method": {"name": "r²SCAN supercell, relaxed in a fixed cell", "program": "dft", "known_error": "In 25 pure metals the vacancy's energy was 0.3 eV from the measured one on average and up to 1.1 eV off, and five vacancies other than O's in compounds with a gap were 0.2 to 1.1 eV too low; no alloy or metallic compound was checked, and of magnetic compounds only two oxides, whose O vacancies were 0.3 and 0.9 eV too high."}, "notes": ["It is in a supercell of 120 atoms that repeats every 10.0 Å.", "In the compound the chemical potential of Ba is at most its element's, and wherever it is lower, the vacancy costs less by as much.", "Only the neutral defect was calculated, though in a crystal with a gap a charged one may cost less.", "An element's sites are numbered in the order in which the structure lists them.", "The remaining notes are on the crystal's structure and ground state.", "The gap of a halide in r²SCAN is typically 25 to 35% too narrow, by our tests."], "caution": "Some of these results are doubtful; see the notes after them.", "structure": {"cell": {"a": 18.487, "b": 5.931, "c": 7.783, "beta": 112}, "sites": [["Ba", "4i", 0.1143, 0, 0.7203], ["Ba", "4i", 0.2172, 0, 0.3154], ["Mg", "4g", 0, 0.2465, 0], ["Mg", "4i", 0.3227, 0, 0.984], ["Mg", "4i", 0.4262, 0, 0.5456], ["F", "4e", 0.25, 0.25, 0], ["F", "4h", 0, 0.2805, 0.5], ["F", "4i", 0.0168, 0, 0.1801], ["F", "4i", 0.2634, 0, 0.7195], ["F", "4i", 0.3664, 0, 0.2566], ["F", "4i", 0.4781, 0, 0.8179], ["F", "8j", 0.1107, 0.2473, 0.0263], ["F", "8j", 0.148, 0.262, 0.4736]], "relaxed_in": "r²SCAN", "starting_structure": "a calculated one from the Materials Project"}, "values": {"formation_energy_with_its_atom_put_in_its_element_eV": 14.66, "the_same_with_no_atom_moved_eV": 15.74, "element_as": "bcc Ba (space group Im-3m)", "change_of_net_moment_muB": null}, "ground_state": {"method": "r²SCAN", "program": "dft", "energy_above_hull_meV_per_atom": 0, "magnetic_order": "none"}, "notes_on_the_results": {"notes": ["Of the sites that DFT relaxed, the cheapest is Ba1.", "Relaxing moves the nearest atoms: 12 F by 0.08 to 0.23 Å outwards.", "It has no moment. A state with 2.0 μB lies 0.17 eV lower in this cell. It was set aside, since it lies higher once each has its estimated correction for band filling. That estimate is rough for such a vacancy, so its moment is unsure. The crystal's gap in r²SCAN is 8.20 eV, and the vacancy leaves 2.0 holes in the valence band or near it. Electrons or holes crowd the band of so small a cell, and an estimate of that, 0.27 eV, has been taken off the energy. Even so, the vacancy's energy can lie 0.5 eV from a lone one's.", "Many real oxides, nitrides and halides trap a hole on one or two anions beside a cation's vacancy, and a functional without exact exchange tends to spread it. So such a vacancy's empty levels may lie much deeper in the gap, and nothing here shows that it is a shallow acceptor.", "A learned potential (PET-OMat) gave DFT its first guesses, and found no other low minimum by pushing the atoms around this vacancy. Eight further starting structures for DFT had a new bond between two of the vacancy's anions. Those gave no clearly lower form. Also relaxed: Ba2, 0.17 eV higher (its largest move is F's 0.24 Å)."]}, "run_times": {"this_property": ["The learned potential PET-OMat, relaxations of a supercell with a vacancy (119 atoms, 2 defect positions): 1.8 min on 16 vCPUs (AMD EPYC).", "r²SCAN relaxation in a fixed cell, 21 runs (8 k-points): from 66 s (119 atoms, 9 steps) to 7.3 min (119 atoms, spin-polarised, 7 steps) on 16 vCPUs, summing to 73 min.", "r²SCAN single point, 24 runs: from 15 s (30 atoms, 48 k-points) to 5.2 min (119 atoms, 8 k-points, spin-polarised) on 16 vCPUs, summing to 66 min.", "r²SCAN single point (30 atoms, 32 k-points): 34 s on 4 vCPUs (Intel Xeon).", "Together these used 37 vCPU-hours.", "Its runs, timed or not, include those on the perfect crystal, but not any shared ones behind its element's energy."]}}